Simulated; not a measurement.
{"formula": "Cd2P2O7", "space_group": "P-1", "property": "band gap", "method": {"name": "HSE06, without phonons or spin–orbit coupling, but for the values that name the coupling", "program": "dft"}, "notes": ["Coordinates of k are in the reciprocal axes of the conventional cell."], "values": {"band_gap_eV": 4.75, "gap_type": "indirect", "valence_top_at": "zone-boundary point k = (0.5, 0.5, 0)", "conduction_bottom_at": "Γ", "least_direct_gap_eV": 5.12, "least_direct_gap_at": "Γ", "band_gap_with_spin_orbit_eV": 4.75}, "structure": {"cell": {"a": 6.623, "b": 6.655, "c": 6.799, "alpha": 84.23, "beta": 64.85, "gamma": 82.2}, "sites": [["Cd", "2i", 0.1182, 0.1616, 0.2511], ["Cd", "2i", 0.2746, 0.3606, 0.6613], ["P", "2i", 0.2369, 0.6598, 0.2451], ["P", "2i", 0.3616, 0.8649, 0.8096], ["O", "2i", 0.0712, 0.8355, 0.3643], ["O", "2i", 0.1008, 0.5059, 0.2157], ["O", "2i", 0.2108, 0.7432, 0.7653], ["O", "2i", 0.2578, 0.0797, 0.8855], ["O", "2i", 0.3925, 0.568, 0.3492], ["O", "2i", 0.4006, 0.1377, 0.3676], ["O", "2i", 0.4035, 0.7476, 0.0137]], "relaxed_in": "r²SCAN", "starting_structure": "a calculated one from the Materials Project"}, "ground_state": {"method": "r²SCAN", "program": "dft", "energy_above_hull_meV_per_atom": 0, "band_gap_eV": 3.56, "magnetic_order": "none"}, "notes_on_the_results": {"notes": ["Spin–orbit coupling doesn't change the gap in r²SCAN on this structure, and so is taken not to change HSE06's."], "on_the_method": {"known_error": "In our tests on crystals other than halides to which it gave 4 to 6 eV, HSE06 missed 14 measured band gaps by 0.4 eV on average, nearly always too narrow, and 28 edges of absorption by as much, either way."}}, "run_times": {"this_property": ["HSE06 single point with band energies (22 atoms, 3×3×3 k-mesh, bands at 7 k-points): 31 s on 16 vCPUs (AMD EPYC).", "r²SCAN+SOC single point with band energies (22 atoms, 36 k-points, with a search for the band edges over many further k-points): 21 s on 16 vCPUs (AMD EPYC).", "Together these used 14 vCPU-minutes.", "Of these, the runs added for a study of the band edges with spin–orbit coupling (methods run: r²SCAN+SOC) used 5.6 vCPU-minutes.", "A calculation may also rest on runs that weren't added for it."]}}